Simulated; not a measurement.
{"material": "amorphous La₀.₇Nd₀.₃O₁.₅ on GaN", "family": "amorphous insulators on GaN and silicon carbide", "design": {"channel": "GaN", "host": "La", "guest": "Nd", "share": 0.3, "nitrogen": 0}, "what": "one periodic stack of partly crystallised La₀.₇Nd₀.₃O₁.₅ and GaN(0001), with two interfaces", "formula": "Ga120La28Nd12H18N120O69", "method": "Quenched from the melt with the learned potential PET-MAD, and partly relaxed in r²SCAN (our DFT code) with the channel's inner planes held. The barriers use this stack's line-up, HSE06 edges for the channel, and dielectric-dependent PBE0 edges for the vibrating glass. The channel is two mirrored halves, whose backs are capped with hydrogen and face each other across a gap.", "check_against_measurements": {"summary": "Barriers for holes were compared with 18 photoemission values from three groups, mostly of simple oxides on GaN. A change of insulator within one group's values was 0.63 eV off, against 1.03 eV for predicting no change, but among the metal oxides alone it was hardly better than predicting no change. Barriers for electrons failed the same check (1.6 eV off, no better than no change), and oxynitrides, the interface's own dipole and the other properties are unchecked.", "properties": {"barrier for holes": {"bar": "missed, with an error in a change of 0.63 eV, where 0.5 was allowed and predicting no change gives 1.03", "least_change_taken_as_resolved": "0.65 eV"}}, "failed": {"barrier for electrons": "an error in a change of 1.63 eV, against a bar of 0.50 and 1.60 for predicting no change"}}, "known_limit": "Against 12 measured cases on GaN and SiC, ten of this method's conduction edges were within about 0.8 eV, as often high as low. MgO's was about 3 eV too low, and that of an oxide of Al and Ti 1.5 eV too high. So a change in the barrier for electrons between insulators was no better than predicting none. Where our DFT code holds a lanthanide's 4f shell in the core, it uses pslibrary's PAW files with an added f projector. That projector was set by agreement with VASP, so a repeat in VASP isn't wholly independent.", "caveats": ["The learned potential treated Nd as La. DFT has Nd with its 4f shell in the core, so the edges leave out any 4f levels.", "By our own rule, a cell is partly crystallised if its cations' strongest Bragg peak is over half a perfect crystal's. Glassy ones have 0.15 to 0.4 of it, and some lie between.", "The hybrid's gaps of these glasses can miss those of real films by about 2 eV either way. Silica's is 9.9 eV against a measured 8.9 (Afanas'ev and Stesmans, 2000), and MgO's barriers on GaN are 2.3 eV for holes and 0.1 for electrons, against a measured 1.2 and 2.8 (Supardan and colleagues, 2019)."], "against_photoemission": "This very pair wasn't compared. In the check's La₂O₃ on GaN, the barrier for holes is 0.97 eV below one group's measured value. This design may miss by another amount.", "quench_ps": 13.8, "partly_crystallised": true, "strongest_bragg_peak_of_the_cations": 0.744, "barriers_ev": {"electrons": 1.923, "holes": 0.021}, "r2scan_gap_at_one_k_point_ev": 1.925, "largest_force_left_ev_angstrom": 0.483, "structure_from_learned_potential": {"lattice_angstrom": [[9.567, 5.524, 0.0], [-9.567, 5.524, 0.0], [0.0, 0.0, 49.462]], "sites_fractional": [["Ga", 0.0037, 0.5032, 0.5591], ["Ga", 0.1585, 0.8214, 0.5687], ["Ga", 0.0014, 0.001, 0.5689], ["Ga", 0.1684, 0.332, 0.5596], ["Ga", 0.3249, 0.6517, 0.5675], ["Ga", 0.3371, 0.1631, 0.5681], ["Ga", 0.498, 0.4917, 0.567], ["Ga", 0.6665, 0.8287, 0.5686], ["Ga", 0.4923, 0.9878, 0.5704], ["Ga", 0.6681, 0.3365, 0.5688], ["Ga", 0.8368, 0.6685, 0.5592], ["Ga", 0.8286, 0.1652, 0.5708], ["N", 0.1701, 0.6662, 0.5523], ["N", 0.3269, 0.9899, 0.5556], ["N", 0.168, 0.1644, 0.5544], ["N", 0.3358, 0.4955, 0.5523], ["N", 0.4958, 0.8227, 0.5558], ["N", 0.5015, 0.3294, 0.5537], ["N", 0.6659, 0.6621, 0.5542], ["N", 0.8328, 0.0003, 0.5558], ["N", 0.6621, 0.1631, 0.5566], ["N", 0.8355, 0.4999, 0.5529], ["N", 0.0014, 0.8369, 0.5534], ["N", 0.9983, 0.3312, 0.5547], ["Ga", 0.1697, 0.6695, 0.5132], ["Ga", 0.3335, 0.9988, 0.5158], ["Ga", 0.1674, 0.164, 0.5142], ["Ga", 0.3355, 0.5016, 0.5132], ["Ga", 0.4998, 0.833, 0.5157], ["Ga", 0.4999, 0.3324, 0.5148], ["Ga", 0.6644, 0.6666, 0.514], ["Ga", 0.8332, 0.0, 0.5158], ["Ga", 0.6652, 0.1653, 0.5162], ["Ga", 0.8311, 0.498, 0.5126], ["Ga", 0.0027, 0.8362, 0.5138], ["Ga", 0.9978, 0.3306, 0.5133], ["N", 0.0, 0.5, 0.5018], ["N", 0.1667, 0.8333, 0.5018], ["N", 0.0, 0.0, 0.5018], ["N", 0.1667, 0.3333, 0.5018], ["N", 0.3333, 0.6667, 0.5018], ["N", 0.3333, 0.1667, 0.5018], ["N", 0.5, 0.5, 0.5018], ["N", 0.6667, 0.8333, 0.5018], ["N", 0.5, 0.0, 0.5018], ["N", 0.6667, 0.3333, 0.5018], ["N", 0.8333, 0.6667, 0.5018], ["N", 0.8333, 0.1667, 0.5018], ["Ga", 0.0, 0.5, 0.4622], ["Ga", 0.1667, 0.8333, 0.4622], ["Ga", 0.0, 0.0, 0.4622], ["Ga", 0.1667, 0.3333, 0.4622], ["Ga", 0.3333, 0.6667, 0.4622], ["Ga", 0.3333, 0.1667, 0.4622], ["Ga", 0.5, 0.5, 0.4622], ["Ga", 0.6667, 0.8333, 0.4622], ["Ga", 0.5, 0.0, 0.4622], ["Ga", 0.6667, 0.3333, 0.4622], ["Ga", 0.8333, 0.6667, 0.4622], ["Ga", 0.8333, 0.1667, 0.4622], ["N", 0.1667, 0.6667, 0.4493], ["N", 0.3333, 1.0, 0.4493], ["N", 0.1667, 0.1667, 0.4493], ["N", 0.3333, 0.5, 0.4493], ["N", 0.5, 0.8333, 0.4493], ["N", 0.5, 0.3333, 0.4493], ["N", 0.6667, 0.6667, 0.4493], ["N", 0.8333, 1.0, 0.4493], ["N", 0.6667, 0.1667, 0.4493], ["N", 0.8333, 0.5, 0.4493], ["N", 0.0, 0.8333, 0.4493], ["N", 1.0, 0.3333, 0.4493], ["Ga", 0.1667, 0.6667, 0.4097], ["Ga", 0.3333, 1.0, 0.4097], ["Ga", 0.1667, 0.1667, 0.4097], ["Ga", 0.3333, 0.5, 0.4097], ["Ga", 0.5, 0.8333, 0.4097], ["Ga", 0.5, 0.3333, 0.4097], ["Ga", 0.6667, 0.6667, 0.4097], ["Ga", 0.8333, 1.0, 0.4097], ["Ga", 0.6667, 0.1667, 0.4097], ["Ga", 0.8333, 0.5, 0.4097], ["Ga", 0.0, 0.8333, 0.4097], ["Ga", 1.0, 0.3333, 0.4097], ["N", 0.0, 0.5, 0.3968], ["N", 0.1667, 0.8333, 0.3968], ["N", 0.0, 0.0, 0.3968], ["N", 0.1667, 0.3333, 0.3968], ["N", 0.3333, 0.6667, 0.3968], ["N", 0.3333, 0.1667, 0.3968], ["N", 0.5, 0.5, 0.3968], ["N", 0.6667, 0.8333, 0.3968], ["N", 0.5, 0.0, 0.3968], ["N", 0.6667, 0.3333, 0.3968], ["N", 0.8333, 0.6667, 0.3968], ["N", 0.8333, 0.1667, 0.3968], ["Ga", 0.0, 0.5, 0.3572], ["Ga", 0.1667, 0.8333, 0.3572], ["Ga", 0.0, 0.0, 0.3572], ["Ga", 0.1667, 0.3333, 0.3572], ["Ga", 0.3333, 0.6667, 0.3572], ["Ga", 0.3333, 0.1667, 0.3572], ["Ga", 0.5, 0.5, 0.3572], ["Ga", 0.6667, 0.8333, 0.3572], ["Ga", 0.5, 0.0, 0.3572], ["Ga", 0.6667, 0.3333, 0.3572], ["Ga", 0.8333, 0.6667, 0.3572], ["Ga", 0.8333, 0.1667, 0.3572], ["N", 0.1667, 0.6667, 0.3443], ["N", 0.3333, 1.0, 0.3443], ["N", 0.1667, 0.1667, 0.3443], ["N", 0.3333, 0.5, 0.3443], ["N", 0.5, 0.8333, 0.3443], ["N", 0.5, 0.3333, 0.3443], ["N", 0.6667, 0.6667, 0.3443], ["N", 0.8333, 1.0, 0.3443], ["N", 0.6667, 0.1667, 0.3443], ["N", 0.8333, 0.5, 0.3443], ["N", 0.0, 0.8333, 0.3443], ["N", 1.0, 0.3333, 0.3443], ["H", 0.3333, 1.0, 0.3237], ["H", 0.1667, 0.1667, 0.3237], ["H", 0.3333, 0.5, 0.3237], ["H", 0.5, 0.8333, 0.3237], ["H", 0.6667, 0.6667, 0.3237], ["H", 0.6667, 0.1667, 0.3237], ["H", 0.8333, 0.5, 0.3237], ["H", 0.0, 0.8333, 0.3237], ["H", 1.0, 0.3333, 0.3237], ["Ga", 0.0054, 0.5097, 0.9986], ["Ga", 0.1845, 0.8435, 0.9988], ["Ga", 0.0067, 0.0029, 0.996], ["Ga", 0.166, 0.3358, 0.9989], ["Ga", 0.3315, 0.6662, 0.0109], ["Ga", 0.3367, 0.1712, 0.001], ["Ga", 0.5017, 0.502, 0.9997], ["Ga", 0.6704, 0.8325, 0.0088], ["Ga", 0.5125, 0.0003, 0.9986], ["Ga", 0.6657, 0.3308, 0.9992], ["Ga", 0.8397, 0.6699, 0.9974], ["Ga", 0.8394, 0.1784, 0.0006], ["N", 0.1687, 0.6731, 0.0145], ["N", 0.3477, 0.0075, 0.0129], ["N", 0.1653, 0.1684, 0.0123], ["N", 0.335, 0.5, 0.0138], ["N", 0.5024, 0.8324, 0.0147], ["N", 0.5031, 0.3387, 0.0133], ["N", 0.6718, 0.6663, 0.0133], ["N", 0.8375, 0.0033, 0.0115], ["N", 0.67, 0.1682, 0.0134], ["N", 0.8341, 0.5015, 0.0117], ["N", 0.0089, 0.8376, 0.0106], ["N", 0.0057, 0.3432, 0.0131], ["Ga", 0.1628, 0.6671, 0.054], ["Ga", 0.3351, 0.001, 0.0522], ["Ga", 0.1661, 0.1664, 0.0519], ["Ga", 0.3332, 0.4962, 0.0537], ["Ga", 0.5009, 0.8362, 0.055], ["Ga", 0.5008, 0.3333, 0.0525], ["Ga", 0.6677, 0.6635, 0.0534], ["Ga", 0.8378, 0.0039, 0.0528], ["Ga", 0.6669, 0.1675, 0.0525], ["Ga", 0.833, 0.4998, 0.0515], ["Ga", 0.0011, 0.8342, 0.0511], ["Ga", 0.0014, 0.3356, 0.0523], ["N", 0.0, 0.5, 0.0654], ["N", 0.1667, 0.8333, 0.0654], ["N", 0.0, 0.0, 0.0654], ["N", 0.1667, 0.3333, 0.0654], ["N", 0.3333, 0.6667, 0.0654], ["N", 0.3333, 0.1667, 0.0654], ["N", 0.5, 0.5, 0.0654], ["N", 0.6667, 0.8333, 0.0654], ["N", 0.5, 0.0, 0.0654], ["N", 0.6667, 0.3333, 0.0654], ["N", 0.8333, 0.6667, 0.0654], ["N", 0.8333, 0.1667, 0.0654], ["Ga", 0.0, 0.5, 0.105], ["Ga", 0.1667, 0.8333, 0.105], ["Ga", 0.0, 0.0, 0.105], ["Ga", 0.1667, 0.3333, 0.105], ["Ga", 0.3333, 0.6667, 0.105], ["Ga", 0.3333, 0.1667, 0.105], ["Ga", 0.5, 0.5, 0.105], ["Ga", 0.6667, 0.8333, 0.105], ["Ga", 0.5, 0.0, 0.105], ["Ga", 0.6667, 0.3333, 0.105], ["Ga", 0.8333, 0.6667, 0.105], ["Ga", 0.8333, 0.1667, 0.105], ["N", 0.1667, 0.6667, 0.118], ["N", 0.3333, 1.0, 0.118], ["N", 0.1667, 0.1667, 0.118], ["N", 0.3333, 0.5, 0.118], ["N", 0.5, 0.8333, 0.118], ["N", 0.5, 0.3333, 0.118], ["N", 0.6667, 0.6667, 0.118], ["N", 0.8333, 1.0, 0.118], ["N", 0.6667, 0.1667, 0.118], ["N", 0.8333, 0.5, 0.118], ["N", 0.0, 0.8333, 0.118], ["N", 1.0, 0.3333, 0.118], ["Ga", 0.1667, 0.6667, 0.1575], ["Ga", 0.3333, 1.0, 0.1575], ["Ga", 0.1667, 0.1667, 0.1575], ["Ga", 0.3333, 0.5, 0.1575], ["Ga", 0.5, 0.8333, 0.1575], ["Ga", 0.5, 0.3333, 0.1575], ["Ga", 0.6667, 0.6667, 0.1575], ["Ga", 0.8333, 1.0, 0.1575], ["Ga", 0.6667, 0.1667, 0.1575], ["Ga", 0.8333, 0.5, 0.1575], ["Ga", 0.0, 0.8333, 0.1575], ["Ga", 1.0, 0.3333, 0.1575], ["N", 0.0, 0.5, 0.1705], ["N", 0.1667, 0.8333, 0.1705], ["N", 0.0, 0.0, 0.1705], ["N", 0.1667, 0.3333, 0.1705], ["N", 0.3333, 0.6667, 0.1705], ["N", 0.3333, 0.1667, 0.1705], ["N", 0.5, 0.5, 0.1705], ["N", 0.6667, 0.8333, 0.1705], ["N", 0.5, 0.0, 0.1705], ["N", 0.6667, 0.3333, 0.1705], ["N", 0.8333, 0.6667, 0.1705], ["N", 0.8333, 0.1667, 0.1705], ["Ga", 0.0, 0.5, 0.21], ["Ga", 0.1667, 0.8333, 0.21], ["Ga", 0.0, 0.0, 0.21], ["Ga", 0.1667, 0.3333, 0.21], ["Ga", 0.3333, 0.6667, 0.21], ["Ga", 0.3333, 0.1667, 0.21], ["Ga", 0.5, 0.5, 0.21], ["Ga", 0.6667, 0.8333, 0.21], ["Ga", 0.5, 0.0, 0.21], ["Ga", 0.6667, 0.3333, 0.21], ["Ga", 0.8333, 0.6667, 0.21], ["Ga", 0.8333, 0.1667, 0.21], ["N", 0.1667, 0.6667, 0.223], ["N", 0.3333, 1.0, 0.223], ["N", 0.1667, 0.1667, 0.223], ["N", 0.3333, 0.5, 0.223], ["N", 0.5, 0.8333, 0.223], ["N", 0.5, 0.3333, 0.223], ["N", 0.6667, 0.6667, 0.223], ["N", 0.8333, 1.0, 0.223], ["N", 0.6667, 0.1667, 0.223], ["N", 0.8333, 0.5, 0.223], ["N", 0.0, 0.8333, 0.223], ["N", 1.0, 0.3333, 0.223], ["H", 0.3333, 1.0, 0.2436], ["H", 0.1667, 0.1667, 0.2436], ["H", 0.3333, 0.5, 0.2436], ["H", 0.5, 0.8333, 0.2436], ["H", 0.6667, 0.6667, 0.2436], ["H", 0.6667, 0.1667, 0.2436], ["H", 0.8333, 0.5, 0.2436], ["H", 0.0, 0.8333, 0.2436], ["H", 1.0, 0.3333, 0.2436], ["O", 0.9129, 0.6007, 0.7109], ["O", 0.9879, 0.429, 0.8554], ["La", 0.61, 0.9772, 0.6999], ["O", 0.2237, 0.4686, 0.912], ["Nd", 0.4704, 0.5128, 0.8116], ["O", 0.8174, 0.4297, 0.9089], ["O", 0.1803, 0.3658, 0.9623], ["O", 0.127, 0.8525, 0.6829], ["O", 0.8164, 0.1962, 0.711], ["O", 0.5171, 0.0913, 0.8885], ["O", 0.4418, 0.3096, 0.9142], ["La", 0.9006, 0.8029, 0.6992], ["O", 0.5731, 0.7537, 0.9226], ["O", 0.4586, 0.4971, 0.8596], ["La", 0.3028, 0.8923, 0.8734], ["Nd", 0.565, 0.9286, 0.8237], ["O", 0.262, 0.5778, 0.6015], ["Nd", 0.2589, 0.0544, 0.8095], ["O", 0.2022, 0.4756, 0.7143], ["La", 0.6817, 0.3209, 0.8096], ["O", 0.4748, 0.5609, 0.6552], ["O", 0.4171, 0.3264, 0.7115], ["La", 0.447, 0.5465, 0.7019], ["O", 0.6413, 0.8902, 0.6612], ["O", 0.2731, 0.0801, 0.7598], ["O", 0.8503, 0.1883, 0.6072], ["La", 0.1273, 0.9096, 0.6346], ["O", 0.112, 0.7029, 0.8944], ["O", 0.9061, 0.8031, 0.7514], ["La", 0.055, 0.7891, 0.9354], ["O", 0.2306, 0.0528, 0.8565], ["La", 0.3737, 0.8943, 0.7579], ["La", 0.1394, 0.654, 0.6981], ["La", 0.7607, 0.1946, 0.8745], ["O", 0.1148, 0.302, 0.6495], ["O", 0.7591, 0.1701, 0.8267], ["Nd", 0.7425, 0.367, 0.693], ["La", 0.0636, 0.4682, 0.632], ["O", 0.6792, 0.3622, 0.8548], ["La", 0.4464, 0.2749, 0.8691], ["O", 0.0391, 0.2663, 0.7641], ["La", 0.2036, 0.2049, 0.9332], ["O", 0.3117, 0.1263, 0.656], ["O", 0.8462, 0.7568, 0.8794], ["La", 0.2122, 0.5022, 0.7625], ["O", 0.7395, 0.9579, 0.8593], ["O", 0.4409, 0.2772, 0.8138], ["O", 0.2385, 0.6568, 0.656], ["La", 0.6527, 0.4784, 0.9365], ["O", 0.6738, 0.8119, 0.6055], ["O", 0.2225, 0.0005, 0.9158], ["O", 0.5655, 0.088, 0.7812], ["Nd", 0.8972, 0.5691, 0.8715], ["La", 0.0391, 0.2699, 0.6955], ["La", 0.988, 0.0091, 0.8589], ["O", 0.4208, 0.4921, 0.7612], ["O", 0.8858, 0.8132, 0.6504], ["La", 0.7661, 0.9787, 0.9432], ["O", 0.4969, 0.5272, 0.9632], ["O", 0.6375, 0.3063, 0.9624], ["O", 0.8303, 0.6738, 0.9604], ["Nd", 0.9743, 0.3734, 0.9337], ["O", 0.6697, 0.6703, 0.714], ["O", 0.3292, 0.1728, 0.9644], ["La", 0.4476, 0.7435, 0.6315], ["O", 0.8538, 0.1916, 0.964], ["Nd", 0.8943, 0.5858, 0.7587], ["O", 0.6071, 0.1428, 0.6724], ["La", 0.284, 0.082, 0.7011], ["O", 0.6987, 0.3895, 0.6041], ["O", 0.9042, 0.4088, 0.7873], ["O", 0.7023, 0.3522, 0.741], ["Nd", 0.0077, 0.2818, 0.817], ["La", 0.2264, 0.5032, 0.8657], ["Nd", 0.443, 0.0839, 0.9383], ["O", 0.6775, 0.5178, 0.7857], ["O", 0.0512, 0.0623, 0.7094], ["La", 0.6866, 0.5872, 0.6308], ["O", 0.4876, 0.493, 0.6033], ["La", 0.3638, 0.6101, 0.944], ["O", 0.0877, 0.7456, 0.6019], ["Nd", 0.6564, 0.747, 0.7584], ["O", 0.9702, 0.435, 0.6742], ["O", 0.4148, 0.7532, 0.863], ["Nd", 0.7894, 0.1987, 0.7578], ["Nd", 0.8365, 0.9971, 0.6317], ["O", 0.5512, 0.9716, 0.9633], ["O", 0.3441, 0.9139, 0.8238], ["O", 0.0364, 0.5531, 0.9625], ["La", 0.3293, 0.3262, 0.6354], ["O", 0.9962, 0.0048, 0.9584], ["O", 0.4742, 0.7746, 0.735], ["La", 0.4848, 0.3203, 0.755], ["O", 0.0203, 0.0053, 0.6055], ["O", 0.0886, 0.2422, 0.8594], ["La", 0.552, 0.1818, 0.631], ["O", 0.2382, 0.8588, 0.9632], ["O", 0.2371, 0.4696, 0.812], ["La", 0.6159, 0.7361, 0.8781], ["O", 0.8646, 0.1384, 0.9104], ["O", 0.4783, 0.9609, 0.6072], ["O", 0.6229, 0.4037, 0.6569], ["O", 0.7839, 0.9865, 0.7542], ["O", 0.0338, 0.0527, 0.8113], ["O", 0.4162, 0.9877, 0.7174], ["La", 0.0223, 0.0431, 0.7592], ["O", 0.1539, 0.6787, 0.7506], ["O", 0.3492, 0.1694, 0.6045], ["O", 0.5646, 0.7509, 0.8019]]}, "structure_after_r2scan": {"lattice_angstrom": [[9.567, 5.524, 0.0], [-9.567, 5.524, 0.0], [0.0, 0.0, 49.462]], "sites_fractional": [["Ga", 0.0065, 0.5095, 0.5627], ["Ga", 0.1542, 0.825, 0.5676], ["Ga", 0.0025, 0.0104, 0.569], ["Ga", 0.1724, 0.355, 0.5655], ["Ga", 0.321, 0.6486, 0.5662], ["Ga", 0.3358, 0.1692, 0.5678], ["Ga", 0.5011, 0.4959, 0.5667], ["Ga", 0.6659, 0.8297, 0.5687], ["Ga", 0.4883, 0.9888, 0.5709], ["Ga", 0.6668, 0.3367, 0.5697], ["Ga", 0.8486, 0.6749, 0.5633], ["Ga", 0.8279, 0.1682, 0.5707], ["N", 0.1705, 0.6712, 0.5522], ["N", 0.3249, 0.9939, 0.5555], ["N", 0.1687, 0.1799, 0.556], ["N", 0.3422, 0.5015, 0.551], ["N", 0.4935, 0.8234, 0.5562], ["N", 0.5032, 0.3325, 0.5535], ["N", 0.6736, 0.6657, 0.5551], ["N", 0.8307, 0.0027, 0.5557], ["N", 0.6592, 0.1629, 0.5566], ["N", 0.8364, 0.502, 0.5539], ["N", 0.0026, 0.8468, 0.5526], ["N", 0.9958, 0.3355, 0.5547], ["Ga", 0.1686, 0.6688, 0.5135], ["Ga", 0.333, 0.9992, 0.5159], ["Ga", 0.1673, 0.1681, 0.5157], ["Ga", 0.3346, 0.5002, 0.5131], ["Ga", 0.4992, 0.8327, 0.516], ["Ga", 0.5005, 0.3331, 0.515], ["Ga", 0.6667, 0.6668, 0.5151], ["Ga", 0.8331, 0.0007, 0.5161], ["Ga", 0.6649, 0.1656, 0.5166], ["Ga", 0.8319, 0.4987, 0.514], ["Ga", 0.0014, 0.8364, 0.5139], ["Ga", 0.9986, 0.3316, 0.5145], ["N", 0.0, 0.5, 0.5018], ["N", 0.1667, 0.8333, 0.5018], ["N", 0.0, 0.0, 0.5018], ["N", 0.1667, 0.3333, 0.5018], ["N", 0.3333, 0.6667, 0.5018], ["N", 0.3333, 0.1667, 0.5018], ["N", 0.5, 0.5, 0.5018], ["N", 0.6667, 0.8333, 0.5018], ["N", 0.5, 0.0, 0.5018], ["N", 0.6667, 0.3333, 0.5018], ["N", 0.8333, 0.6667, 0.5018], ["N", 0.8333, 0.1667, 0.5018], ["Ga", 0.0, 0.5, 0.4622], ["Ga", 0.1667, 0.8333, 0.4622], ["Ga", 0.0, 0.0, 0.4622], ["Ga", 0.1667, 0.3333, 0.4622], ["Ga", 0.3333, 0.6667, 0.4622], ["Ga", 0.3333, 0.1667, 0.4622], ["Ga", 0.5, 0.5, 0.4622], ["Ga", 0.6667, 0.8333, 0.4622], ["Ga", 0.5, 0.0, 0.4622], ["Ga", 0.6667, 0.3333, 0.4622], ["Ga", 0.8333, 0.6667, 0.4622], ["Ga", 0.8333, 0.1667, 0.4622], ["N", 0.1667, 0.6667, 0.4493], ["N", 0.3333, 1.0, 0.4493], ["N", 0.1667, 0.1667, 0.4493], ["N", 0.3333, 0.5, 0.4493], ["N", 0.5, 0.8333, 0.4493], ["N", 0.5, 0.3333, 0.4493], ["N", 0.6667, 0.6667, 0.4493], ["N", 0.8333, 1.0, 0.4493], ["N", 0.6667, 0.1667, 0.4493], ["N", 0.8333, 0.5, 0.4493], ["N", 0.0, 0.8333, 0.4493], ["N", 1.0, 0.3333, 0.4493], ["Ga", 0.1667, 0.6667, 0.4097], ["Ga", 0.3333, 1.0, 0.4097], ["Ga", 0.1667, 0.1667, 0.4097], ["Ga", 0.3333, 0.5, 0.4097], ["Ga", 0.5, 0.8333, 0.4097], ["Ga", 0.5, 0.3333, 0.4097], ["Ga", 0.6667, 0.6667, 0.4097], ["Ga", 0.8333, 1.0, 0.4097], ["Ga", 0.6667, 0.1667, 0.4097], ["Ga", 0.8333, 0.5, 0.4097], ["Ga", 0.0, 0.8333, 0.4097], ["Ga", 1.0, 0.3333, 0.4097], ["N", 0.0, 0.5, 0.3968], ["N", 0.1667, 0.8333, 0.3968], ["N", 0.0, 0.0, 0.3968], ["N", 0.1667, 0.3333, 0.3968], ["N", 0.3333, 0.6667, 0.3968], ["N", 0.3333, 0.1667, 0.3968], ["N", 0.5, 0.5, 0.3968], ["N", 0.6667, 0.8333, 0.3968], ["N", 0.5, 0.0, 0.3968], ["N", 0.6667, 0.3333, 0.3968], ["N", 0.8333, 0.6667, 0.3968], ["N", 0.8333, 0.1667, 0.3968], ["Ga", 0.0, 0.5, 0.3572], ["Ga", 0.1667, 0.8333, 0.3572], ["Ga", 0.0, 0.0, 0.3572], ["Ga", 0.1667, 0.3333, 0.3572], ["Ga", 0.3333, 0.6667, 0.3572], ["Ga", 0.3333, 0.1667, 0.3572], ["Ga", 0.5, 0.5, 0.3572], ["Ga", 0.6667, 0.8333, 0.3572], ["Ga", 0.5, 0.0, 0.3572], ["Ga", 0.6667, 0.3333, 0.3572], ["Ga", 0.8333, 0.6667, 0.3572], ["Ga", 0.8333, 0.1667, 0.3572], ["N", 0.1667, 0.6667, 0.3443], ["N", 0.3333, 1.0, 0.3443], ["N", 0.1667, 0.1667, 0.3443], ["N", 0.3333, 0.5, 0.3443], ["N", 0.5, 0.8333, 0.3443], ["N", 0.5, 0.3333, 0.3443], ["N", 0.6667, 0.6667, 0.3443], ["N", 0.8333, 1.0, 0.3443], ["N", 0.6667, 0.1667, 0.3443], ["N", 0.8333, 0.5, 0.3443], ["N", 0.0, 0.8333, 0.3443], ["N", 1.0, 0.3333, 0.3443], ["H", 0.3333, 1.0, 0.3237], ["H", 0.1667, 0.1667, 0.3237], ["H", 0.3333, 0.5, 0.3237], ["H", 0.5, 0.8333, 0.3237], ["H", 0.6667, 0.6667, 0.3237], ["H", 0.6667, 0.1667, 0.3237], ["H", 0.8333, 0.5, 0.3237], ["H", 0.0, 0.8333, 0.3237], ["H", 1.0, 0.3333, 0.3237], ["Ga", 0.0072, 0.5069, 0.9983], ["Ga", 0.1837, 0.8424, 0.9984], ["Ga", 0.0032, 0.0008, 0.9962], ["Ga", 0.1653, 0.3325, 0.9979], ["Ga", 0.3307, 0.6662, 0.009], ["Ga", 0.3345, 0.1685, 0.0004], ["Ga", 0.502, 0.5008, 0.9996], ["Ga", 0.6699, 0.8316, 0.0082], ["Ga", 0.5104, 0.0002, 0.9977], ["Ga", 0.6639, 0.3278, 0.9985], ["Ga", 0.8415, 0.6686, 0.9972], ["Ga", 0.8381, 0.1762, 0.0001], ["N", 0.168, 0.6718, 0.0146], ["N", 0.3468, 0.0061, 0.0129], ["N", 0.1642, 0.1668, 0.0124], ["N", 0.334, 0.4996, 0.0131], ["N", 0.5019, 0.832, 0.0142], ["N", 0.5014, 0.3363, 0.0131], ["N", 0.6732, 0.6661, 0.0131], ["N", 0.8362, 0.0025, 0.0123], ["N", 0.6688, 0.1665, 0.0133], ["N", 0.8346, 0.4985, 0.0113], ["N", 0.0087, 0.8369, 0.0108], ["N", 0.006, 0.3404, 0.013], ["Ga", 0.1633, 0.6671, 0.0536], ["Ga", 0.3352, 0.0009, 0.0519], ["Ga", 0.1659, 0.1664, 0.0516], ["Ga", 0.3327, 0.4966, 0.053], ["Ga", 0.5004, 0.8358, 0.0543], ["Ga", 0.5004, 0.3327, 0.0521], ["Ga", 0.668, 0.6638, 0.0529], ["Ga", 0.8374, 0.0037, 0.0526], ["Ga", 0.6666, 0.1672, 0.0521], ["Ga", 0.833, 0.4991, 0.0511], ["Ga", 0.0014, 0.8343, 0.0508], ["Ga", 0.0015, 0.3352, 0.0519], ["N", 0.0, 0.5, 0.0654], ["N", 0.1667, 0.8333, 0.0654], ["N", 0.0, 0.0, 0.0654], ["N", 0.1667, 0.3333, 0.0654], ["N", 0.3333, 0.6667, 0.0654], ["N", 0.3333, 0.1667, 0.0654], ["N", 0.5, 0.5, 0.0654], ["N", 0.6667, 0.8333, 0.0654], ["N", 0.5, 0.0, 0.0654], ["N", 0.6667, 0.3333, 0.0654], ["N", 0.8333, 0.6667, 0.0654], ["N", 0.8333, 0.1667, 0.0654], ["Ga", 0.0, 0.5, 0.105], ["Ga", 0.1667, 0.8333, 0.105], ["Ga", 0.0, 0.0, 0.105], ["Ga", 0.1667, 0.3333, 0.105], ["Ga", 0.3333, 0.6667, 0.105], ["Ga", 0.3333, 0.1667, 0.105], ["Ga", 0.5, 0.5, 0.105], ["Ga", 0.6667, 0.8333, 0.105], ["Ga", 0.5, 0.0, 0.105], ["Ga", 0.6667, 0.3333, 0.105], ["Ga", 0.8333, 0.6667, 0.105], ["Ga", 0.8333, 0.1667, 0.105], ["N", 0.1667, 0.6667, 0.118], ["N", 0.3333, 1.0, 0.118], ["N", 0.1667, 0.1667, 0.118], ["N", 0.3333, 0.5, 0.118], ["N", 0.5, 0.8333, 0.118], ["N", 0.5, 0.3333, 0.118], ["N", 0.6667, 0.6667, 0.118], ["N", 0.8333, 1.0, 0.118], ["N", 0.6667, 0.1667, 0.118], ["N", 0.8333, 0.5, 0.118], ["N", 0.0, 0.8333, 0.118], ["N", 1.0, 0.3333, 0.118], ["Ga", 0.1667, 0.6667, 0.1575], ["Ga", 0.3333, 1.0, 0.1575], ["Ga", 0.1667, 0.1667, 0.1575], ["Ga", 0.3333, 0.5, 0.1575], ["Ga", 0.5, 0.8333, 0.1575], ["Ga", 0.5, 0.3333, 0.1575], ["Ga", 0.6667, 0.6667, 0.1575], ["Ga", 0.8333, 1.0, 0.1575], ["Ga", 0.6667, 0.1667, 0.1575], ["Ga", 0.8333, 0.5, 0.1575], ["Ga", 0.0, 0.8333, 0.1575], ["Ga", 1.0, 0.3333, 0.1575], ["N", 0.0, 0.5, 0.1705], ["N", 0.1667, 0.8333, 0.1705], ["N", 0.0, 0.0, 0.1705], ["N", 0.1667, 0.3333, 0.1705], ["N", 0.3333, 0.6667, 0.1705], ["N", 0.3333, 0.1667, 0.1705], ["N", 0.5, 0.5, 0.1705], ["N", 0.6667, 0.8333, 0.1705], ["N", 0.5, 0.0, 0.1705], ["N", 0.6667, 0.3333, 0.1705], ["N", 0.8333, 0.6667, 0.1705], ["N", 0.8333, 0.1667, 0.1705], ["Ga", 0.0, 0.5, 0.21], ["Ga", 0.1667, 0.8333, 0.21], ["Ga", 0.0, 0.0, 0.21], ["Ga", 0.1667, 0.3333, 0.21], ["Ga", 0.3333, 0.6667, 0.21], ["Ga", 0.3333, 0.1667, 0.21], ["Ga", 0.5, 0.5, 0.21], ["Ga", 0.6667, 0.8333, 0.21], ["Ga", 0.5, 0.0, 0.21], ["Ga", 0.6667, 0.3333, 0.21], ["Ga", 0.8333, 0.6667, 0.21], ["Ga", 0.8333, 0.1667, 0.21], ["N", 0.1667, 0.6667, 0.223], ["N", 0.3333, 1.0, 0.223], ["N", 0.1667, 0.1667, 0.223], ["N", 0.3333, 0.5, 0.223], ["N", 0.5, 0.8333, 0.223], ["N", 0.5, 0.3333, 0.223], ["N", 0.6667, 0.6667, 0.223], ["N", 0.8333, 1.0, 0.223], ["N", 0.6667, 0.1667, 0.223], ["N", 0.8333, 0.5, 0.223], ["N", 0.0, 0.8333, 0.223], ["N", 1.0, 0.3333, 0.223], ["H", 0.3333, 1.0, 0.2436], ["H", 0.1667, 0.1667, 0.2436], ["H", 0.3333, 0.5, 0.2436], ["H", 0.5, 0.8333, 0.2436], ["H", 0.6667, 0.6667, 0.2436], ["H", 0.6667, 0.1667, 0.2436], ["H", 0.8333, 0.5, 0.2436], ["H", 0.0, 0.8333, 0.2436], ["H", 1.0, 0.3333, 0.2436], ["O", 0.8923, 0.5977, 0.7085], ["O", 0.9756, 0.4379, 0.8478], ["La", 0.5764, 0.9508, 0.7005], ["O", 0.1984, 0.4508, 0.9094], ["Nd", 0.454, 0.4984, 0.8107], ["O", 0.8583, 0.4795, 0.9143], ["O", 0.1758, 0.3502, 0.9611], ["O", 0.1077, 0.847, 0.68], ["O", 0.7847, 0.1629, 0.7111], ["O", 0.5057, 0.0786, 0.8909], ["O", 0.4332, 0.2964, 0.9159], ["La", 0.8835, 0.8021, 0.6995], ["O", 0.568, 0.7337, 0.9191], ["O", 0.4346, 0.4855, 0.8589], ["La", 0.307, 0.8951, 0.8704], ["Nd", 0.5656, 0.9167, 0.8199], ["O", 0.2121, 0.5167, 0.5954], ["Nd", 0.273, 0.0692, 0.8091], ["O", 0.2118, 0.4776, 0.7116], ["La", 0.6955, 0.3387, 0.8123], ["O", 0.4445, 0.5412, 0.6546], ["O", 0.4406, 0.3142, 0.712], ["La", 0.4458, 0.5209, 0.7019], ["O", 0.611, 0.894, 0.6581], ["O", 0.2587, 0.0691, 0.7604], ["O", 0.8476, 0.1889, 0.6072], ["La", 0.1009, 0.8931, 0.6343], ["O", 0.1285, 0.6872, 0.8886], ["O", 0.8816, 0.7898, 0.7499], ["La", 0.0576, 0.7463, 0.9339], ["O", 0.2286, 0.0589, 0.8555], ["La", 0.3388, 0.8842, 0.7599], ["La", 0.1275, 0.6555, 0.6965], ["La", 0.7799, 0.1812, 0.87], ["O", 0.0749, 0.2675, 0.6506], ["O", 0.7448, 0.1575, 0.8222], ["Nd", 0.7264, 0.3502, 0.694], ["La", 0.0243, 0.4318, 0.633], ["O", 0.6817, 0.3642, 0.8595], ["La", 0.4443, 0.2747, 0.8698], ["O", 0.0293, 0.2633, 0.7596], ["La", 0.1806, 0.1704, 0.9324], ["O", 0.2873, 0.1225, 0.6542], ["O", 0.8414, 0.747, 0.8704], ["La", 0.2182, 0.5077, 0.7598], ["O", 0.7231, 0.9515, 0.8571], ["O", 0.4502, 0.2837, 0.8164], ["O", 0.2093, 0.6485, 0.6508], ["La", 0.6523, 0.4741, 0.936], ["O", 0.6627, 0.8128, 0.6054], ["O", 0.2088, 0.9749, 0.9159], ["O", 0.5477, 0.1189, 0.7757], ["Nd", 0.8968, 0.566, 0.8717], ["La", 0.0233, 0.2581, 0.6985], ["La", 0.9777, 0.9943, 0.8528], ["O", 0.4229, 0.4873, 0.761], ["O", 0.8648, 0.8102, 0.6492], ["La", 0.7534, 0.9748, 0.9416], ["O", 0.5034, 0.5271, 0.9635], ["O", 0.626, 0.298, 0.9623], ["O", 0.8396, 0.6642, 0.9604], ["Nd", 0.9762, 0.3631, 0.9333], ["O", 0.6438, 0.7243, 0.7117], ["O", 0.3093, 0.1511, 0.9644], ["La", 0.4299, 0.7315, 0.6315], ["O", 0.8491, 0.1898, 0.964], ["Nd", 0.8822, 0.5756, 0.7562], ["O", 0.5466, 0.1244, 0.6782], ["La", 0.2869, 0.0712, 0.6991], ["O", 0.6886, 0.3804, 0.6053], ["O", 0.8939, 0.3978, 0.7854], ["O", 0.7102, 0.3561, 0.7397], ["Nd", 0.9983, 0.2831, 0.8118], ["La", 0.2113, 0.5155, 0.8625], ["Nd", 0.4334, 0.0777, 0.9367], ["O", 0.675, 0.5109, 0.7845], ["O", 0.0438, 0.056, 0.7098], ["La", 0.67, 0.576, 0.631], ["O", 0.4733, 0.4927, 0.6026], ["La", 0.3582, 0.5858, 0.9402], ["O", 0.0427, 0.7253, 0.5975], ["Nd", 0.6464, 0.7414, 0.7612], ["O", 0.9495, 0.4148, 0.6758], ["O", 0.4108, 0.7516, 0.8582], ["Nd", 0.773, 0.1893, 0.7581], ["Nd", 0.8208, 0.9901, 0.6316], ["O", 0.5467, 0.9728, 0.9625], ["O", 0.347, 0.9149, 0.8193], ["O", 0.0546, 0.5457, 0.9627], ["La", 0.2933, 0.3123, 0.6325], ["O", 0.978, 0.9999, 0.9594], ["O", 0.4515, 0.7686, 0.7498], ["La", 0.4914, 0.3042, 0.7567], ["O", 0.0121, 0.0096, 0.6058], ["O", 0.0105, 0.2115, 0.8562], ["La", 0.5263, 0.1715, 0.6335], ["O", 0.2376, 0.8468, 0.9634], ["O", 0.2275, 0.4625, 0.8109], ["La", 0.6068, 0.7228, 0.8728], ["O", 0.8666, 0.1352, 0.9108], ["O", 0.4598, 0.9547, 0.6073], ["O", 0.6228, 0.4051, 0.6585], ["O", 0.7702, 0.9811, 0.7663], ["O", 0.051, 0.0614, 0.8086], ["O", 0.3525, 0.9093, 0.7138], ["La", 0.0105, 0.0346, 0.7596], ["O", 0.1288, 0.661, 0.7491], ["O", 0.3495, 0.1723, 0.6039], ["O", 0.5892, 0.7331, 0.8087]]}, "definitions": "The barrier for holes is the channel's valence edge less the insulator's, and that for electrons is the insulator's conduction edge less the channel's. By our own rule, the glass's valence edge passes over one filled level for every 20 anions, which in oxides usually puts it 0.2 to 0.7 eV under the highest, and with nitrogen can put it further. Its conduction edge passes over up to as many empty levels that are spread over fewer than ten atoms.", "run_times": ["r²SCAN and HSE06 on the channel's crystal in our DFT code (4 atoms): 11 s on 16 vCPUs (Intel Xeon).", "melt, quench and vibrations of the glass with PET-MAD, 6 runs (90 atoms): 1,825 to 2,388 s each on 4 vCPUs (AMD EPYC).", "r²SCAN relaxation of the glass in our DFT code, 6 runs (90 atoms): 134 to 750 s each on 16 vCPUs (AMD EPYC, Intel Xeon).", "levels of the glass in our DFT code, once with HSE06 and twice with dielectric-dependent PBE0, 6 runs (90 atoms): 271 to 945 s each on 16 vCPUs (AMD EPYC, Intel Xeon).", "melt and quench of the insulator on the channel with PET-MAD, 10 runs (277 atoms): 642 to 1,619 s each on 16 vCPUs (AMD EPYC, Intel Xeon).", "r²SCAN relaxation of the stack in our DFT code, 10 runs (367 atoms): 514 to 1,457 s each on 16 vCPUs (Intel Xeon)."]}